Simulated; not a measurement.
{"formula": "Au2Al", "space_group": "I4/mmm", "property": "orbital make-up of the electronic states", "method": {"name": "r²SCAN, with Löwdin's projections of the states", "program": "our DFT code", "known_error": "In our tests on 61 crystals, our DFT code and VASP agreed within 0.05 eV on a centre and 1 point on a share nine times in ten, but another choice of orbitals often changes a share by 10 to 60% of itself, and typically moves a centre by 0.1 eV, or by 0.3 for an early metal's d and 0.7 for a metal's p."}, "notes": ["Our DFT code projects the states on free atoms' orbitals, made orthogonal by Löwdin's method, and our own script averages over energy, so counts and shares are approximate.", "A shell's centre is the mean energy of the middle 80% of its filled states, over all its element's atoms, and its marks are the means around their 10% and 90% points. Its count includes its share of the bonds, so a formally empty shell has one too.", "Energies are from the Fermi level, and states are counted down to −12 eV, or −17 for Al 3p. A shell may have gaps between its marks, so its centre is a mean and needn't be a level. Weight in a distant band can pull a mark far out, and the centre too.", "Densities of states are of both spins, and are converged to about 5%, except beside narrow peaks and in dips. Those at the Fermi level are averaged over about 0.1 eV, so beside a steep edge they take in its tail.", "These states are calculated without spin–orbit coupling, which would split Au 5d.", "The remaining notes are on the crystal's structure and ground state.", "A real form can lie above another if it is made at high pressure or temperature. DFT can also misrank two forms, as r²SCAN puts rutile above anatase, and hcp Co above bcc."], "caution": "Some of these results are doubtful; see the notes after them.", "structure": {"cell": {"a": 3.336, "c": 8.829}, "sites": [["Au", "4e", 0, 0, 0.3441], ["Al", "2a", 0, 0, 0]], "relaxed_in": "r²SCAN", "starting_structure": "a calculated one from the Materials Project"}, "values": {"filled_shells": {"Au 5d": {"electrons_per_atom": 9.6, "centre_eV": -5.27, "lower_mark_eV": -7.1, "upper_mark_eV": -3.4}, "Al 3p": {"electrons_per_atom": 2.4, "centre_eV": -4.77, "lower_mark_eV": -8.6, "upper_mark_eV": -0.9}}, "states_at_the_fermi_level_per_eV_per_atom": 0.22, "mean_states_per_eV_per_atom_in_ranges_from_the_fermi_level": {"−1.5 to 0 eV": 0.28, "−0.3 to 0 eV": 0.24, "0 to 0.3 eV": 0.21, "0 to 1.5 eV": 0.18}, "shares_at_the_fermi_level_percent": {"Al 3p": 35, "Au 5d": 15, "the rest": 49}, "states_at_the_fermi_level_per_eV_per_atom_of_its_element": {"Au 5d": 0.051, "Al 3p": 0.23}}, "ground_state": {"method": "r²SCAN", "program": "our DFT code", "energy_above_hull_meV_per_atom": 14, "magnetic_order": "none"}, "notes_on_the_results": {"notes": ["Within 1.5 eV of the Fermi level the density of states, per eV and atom and averaged over about 0.1 eV, is highest (0.32) at −1.40 eV. Within 1.5 eV of the Fermi level it is lowest (0.12) at +0.90 eV.", "The rest of the states lies in shells that aren't named, such as most elements' outer s, or in no orbital, as between the atoms. At the Fermi level it is so large that the named shells are a poor description. Most metals' empty p shells aren't projected on, so their neighbours' counts and shares take in part of that weight.", "The remaining notes are on the crystal's structure and ground state.", "The crystal lies 14 meV per atom above another structure of this formula, one built by analogy in space group Cmc2_1."]}, "run_times": {"this_property": ["Our DFT code, r²SCAN single point with density of states (3 atoms, 11×11×11 k-mesh, 21×21×21 k-mesh for the density of states): 18 s on 4 vCPUs (AMD EPYC)."]}}